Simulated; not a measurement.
{"formula": "UGeSe", "space_group": "I4/mmm", "property": "Bader charges", "method": {"name": "r²SCAN, with Bader's analysis of the density", "program": "our DFT code", "known_error": "In our tests on over 100 crystals, our DFT code's and VASP's mean charges of an element differed by 0.01 e in the median, and by about 0.3 e at most, in perchlorates, where our DFT code's match a calculation with all the electrons."}, "notes": ["A Bader charge is not an oxidation state: in a salt it's usually smaller, and in an alloy it also counts how the atoms share the space.", "Our own script averages the atoms' charges, and gives any maximum of the density on a bond between two like atoms of a non-metal or metalloid to those atoms.", "Electrons between the atoms, as in an electride, count as an atom's unless the density has a maximum there.", "The values leave out spin–orbit coupling.", "The remaining notes are on the crystal's structure and ground state.", "A partly filled 5f shell has several states in r²SCAN, and a calculation can end in one that is up to 0.1 eV per atom above the lowest, with another gap and another ranking of the magnetic orders. In our tests, r²SCAN's volumes for metals with moments on uranium ran from 4% too small to 7% too large.", "DFT can miss strong correlation in the 5f bands of uranium, so the real states at the Fermi level may be quite different.", "r²SCAN can give a metal moments that are too large, or that the real one lacks, and can choose the wrong order."], "caution": "The crystal's structure or ground state is in some doubt; see the notes after the results.", "values": {"mean_charges_e": {"U": 1.69, "Ge": -0.6, "Se": -1.1}, "mean_basin_volumes_Å3": {"U": 20.5, "Ge": 21.5, "Se": 25.8}}, "structure": {"cell": {"a": 3.95, "c": 17.391}, "sites": [["U", "4e", 0, 0, 0.1336], ["Ge", "4c", 0, 0.5, 0], ["Se", "4e", 0, 0, 0.3124]], "relaxed_in": "r²SCAN", "starting_structure": "a measured one from the Crystallography Open Database"}, "ground_state": {"method": "r²SCAN", "program": "our DFT code", "energy_above_hull_meV_per_atom": 9, "magnetic_order": "antiferromagnetic", "kind_of_order_is_decided_in_this_method": false}, "notes_on_the_results": {"notes": ["The remaining notes are on the crystal's structure and ground state.", "The ground state's moments on uranium are the spins alone, without the orbital moments that spin–orbit coupling brings. The real moments on uranium, and their order, may be quite different, and in many such metals they vanish.", "The magnetic order is undecided, since the lowest states are too close to rank with confidence."]}, "run_times": {"this_property": ["Our DFT code, r²SCAN single point with Bader charges (6 atoms, 800 k-points, spin-polarised): 2.1 min on 4 vCPUs (AMD EPYC)."]}}